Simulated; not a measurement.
{"formula": "CoRh4Ga5", "space_group": "P4/mmm", "property": "magnetic ground state among collinear orders", "method": {"name": "r²SCAN", "program": "dft", "known_error": "On metals of V to Ni other than oxides and halides in our tests, it told rightly whether a magnet has a net moment or is an antiferromagnet in 82 of 96, made strong magnets' net moments 14% too large on average, and gave moments to 13 of 22 that have no magnetic order. Its competing phases and elements may have used any of our builds. Put on one zero, their energies agreed within 0.13 meV per atom in nine of ten, but about one magnetic run in fifty ended in another state."}, "notes": ["The moments are spins alone, and a site's is that within a sphere whose radius is about 0.4 of its atom's shortest bond.", "A label such as Rh2 counts that element's sites, in the structure's order.", "The polarisation is averaged over about 0.1 eV.", "Moments that are too large can reverse the polarisation's sign, as they do in iron.", "In our tests r²SCAN made most magnetic metals' net moments too large, a few by over half. A weak moment can be several times too large, and even a large one may not be real."], "caution": "Some of these results are doubtful; see the notes after them.", "structure": {"cell": {"a": 2.976, "c": 14.918}, "sites": [["Co", "1a", 0, 0, 0], ["Rh", "2g", 0, 0, 0.1959], ["Rh", "2g", 0, 0, 0.3988], ["Ga", "1d", 0.5, 0.5, 0.5], ["Ga", "2h", 0.5, 0.5, 0.0909], ["Ga", "2h", 0.5, 0.5, 0.2956]], "relaxed_in": "r²SCAN", "starting_structure": "a calculated one from the Alexandria database"}, "values": {"magnetic_order": "ferromagnetic", "kind_of_order_is_decided_in_this_method": false, "net_moment_μB_per_formula_unit": 1.09, "magnetisation_T": 0.096, "site_moments_μB": {"Co": 1.12, "Rh2": 0.04}, "spin_polarisation_at_fermi_level_percent": 17, "list_of_orders": [{"order": "parallel spins", "energy_meV_per_magnetic_atom": 0}, {"order": "spins opposed in none of the Co–Co pairs at 2.98 Å, none at 4.21 Å and all at 14.92 Å", "energy_meV_per_magnetic_atom": 3.4}, {"order": "spins opposed in half of the Co–Co pairs at 2.98 Å, all at 4.21 Å and none at 14.92 Å", "energy_meV_per_magnetic_atom": 14.6}, {"order": "spins opposed in half of the Co–Co pairs at 2.98 Å, all at 4.21 Å and all at 14.92 Å", "energy_meV_per_magnetic_atom": 15.2}, {"order": "spins opposed in all of the Co–Co pairs at 2.98 Å, none at 4.21 Å and none at 14.92 Å", "energy_meV_per_magnetic_atom": 89}]}, "ground_state": {"method": "r²SCAN", "program": "dft", "energy_above_hull_meV_per_atom": 0}, "notes_on_the_results": {"notes": ["By their coarse meshes of k-points, the list's energies can be several meV off.", "The magnetic order is undecided, since the lowest states are too close to rank with confidence. One of them has opposed spins and no net moment, and the values are for another.", "This is the lowest state found from nine collinear starts. The list's distances and energies, per Co, are from rougher runs with fewer k-points, on the structure relaxed from parallel spins. With the full k-points, and relaxed only where that promised a gain, the best other state lies 1.9 meV per Co higher. The list leaves out further states, from +32 up."]}}